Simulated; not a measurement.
{"formula": "AgGaTe2", "space_group": "P2_1/c", "property": "refractive index and optical absorption", "method": {"name": "r²SCAN+rVV10 by independent particles, moved to HSE06's gap, without excitons, local fields, phonons or spin–orbit coupling", "program": "dft", "known_error": "In our tests on 54 crystals with direct gaps over 1.2 eV, it missed the refractive index measured below the gap by 3% on average, while Abbe numbers were about a quarter too high, and absorption near the edge was often only half the measured."}, "notes": ["If p, d or f levels of Te form a band edge, spin–orbit coupling mixes them, which can shrink the spread between polarisations.", "The onsets share the error of HSE06's gap. In our tests on 80 compounds of Cu or Ag, HSE06 missed the measured gap by 0.35 eV on average, and was usually too narrow.", "The remaining notes are on the crystal's structure and ground state.", "r²SCAN+rVV10 puts Cu's and Ag's filled d levels too high, so such a compound's gap is typically 0.6 to 1.1 eV too narrow, and can close."], "caution": "Some of these results are doubtful; see the notes after them.", "values": {"refractive_index_at_long_wavelengths": 3.11, "electronic_permittivity": 9.7, "refractive_index_at_589_nm": 3.72, "refractive_index_at_589_nm_by_polarisation": {"along b": 3.38, "at 40° from c": 3.74, "at 16° from a": 4.02}, "birefringence_at_long_wavelengths": 0.246, "birefringence_at_589_nm": 0.634, "abbe_number": null, "onset_of_direct_absorption_at_1_per_μm_eV": 1.44, "onset_above_band_gap_eV": 0.14, "onset_of_direct_absorption_at_10_per_μm_eV": 2.02, "direct_absorption_at_589_nm_per_μm": 13, "efficiency_of_an_ideal_solar_cell_0.5_μm_thick_by_direct_absorption_percent": 29.0}, "measured": ["Measured on AgGaTe2 (chalcopyrite, I-42d): electronic permittivity 11.86 (in the basal plane).", "Measured on AgGaTe2 (I-42d): electronic permittivity 11 (along c, 300 K).", "Measured on AgGaTe2 (I-42d): refractive index 3 (infrared refractive index).", "Measured on AgGaTe2 (chalcopyrite, I-42d): refractive index 3.3.", "Measured on AgGaTe2 (I-42d): size of the birefringence 0.038 (at 1300 nm).", "Measured on AgGaTe2 (I-42d): size of the birefringence 0.017 (at 15000 nm)."], "structure": {"cell": {"a": 8.365, "b": 8.196, "c": 7.517, "beta": 114.28}, "sites": [["Ag", "4e", 0.1181, 0.1088, 0.4298], ["Ga", "4e", 0.336, 0.6303, 0.5051], ["Te", "4e", 0.1596, 0.6601, 0.7262], ["Te", "4e", 0.3204, 0.1494, 0.8279]], "relaxed_in": "r²SCAN+rVV10", "starting_structure": "a calculated one from the Open Quantum Materials Database"}, "ground_state": {"method": "r²SCAN+rVV10", "program": "dft", "energy_above_hull_meV_per_atom": 44, "magnetic_order": "none"}, "notes_on_the_results": {"notes": ["Every transition is moved up by 0.41 eV, which makes the least direct gap 1.33 eV, as in HSE06. The band gap in HSE06 is 1.30 eV, and without phonons nothing is absorbed between the two.", "The transition across r²SCAN+rVV10's least direct gap, at Γ, is allowed: its Kane energy 2|p|²/m is 2.29 eV, as a mean over polarisations. Another strong transition lies only 0.09 eV higher, and isn't counted.", "Some polarisation reaches 1 per μm at 1.38 eV, and at 1.47 eV all of them do, a spread of 0.10 eV. The first polarisation lies at 14° from a and the last at 39° from c, 90° apart.", "Up to 8 eV, the mean ε₂, smoothed by 0.1 eV, has a peak of 13 at 4.2 eV.", "Light of 589 nm lies above the direct gap, so the index there is the real part of a complex one, which we haven't tested and which can change fast with the wavelength. The mean index doesn't rise from 656 nm to 486, where it is 3.73 and 3.68, so it has no Abbe number.", "Sunlight (AM1.5G) offers 35.8 mA/cm² above the band gap of 1.30 eV, of which a film 500 nm thick on a mirror, with no reflection at its front, absorbs 31.6. With only the radiative loss of a perfect absorber with that gap, a film's efficiency would be 29.0%.", "Spin–orbit coupling, which is left out, narrows the least direct gap by 0.19 eV, and may move the onsets by as much.", "The remaining notes are on the crystal's structure and ground state.", "The crystal lies 44 meV per atom above another structure of this formula, a measured one (COD 1509354) in space group I-42d."]}, "run_times": {"this_property": ["HSE06 single point with band energies (16 atoms, 32 k-points, bands at 6 k-points): 31 s on 32 vCPUs (AMD EPYC).", "HSE06 single point (16 atoms, 32 k-points): 35 s on 32 vCPUs (AMD EPYC).", "r²SCAN+rVV10 single point with independent-particle optics (16 atoms, 72 k-points, 36-point k-mesh for the optics, 211 bands, k·p interpolation between the k-points): 30 s on 16 vCPUs (AMD EPYC).", "r²SCAN+rVV10 single point with independent-particle optics (16 atoms, 72 k-points, 1 k-point for the optics, 26 empty bands): 24 s on 16 vCPUs (AMD EPYC).", "Together these used 50 vCPU-minutes."]}}